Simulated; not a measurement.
{"formula": "CaPbCoF6", "space_group": "P-31c", "property": "band gap", "method": {"name": "HSE06, without phonons or spin–orbit coupling, but for the values that name the coupling", "program": "dft", "known_error": "In our tests on 44 magnetic insulators of 3d metals, HSE06 missed the measured gap, mostly an edge of absorption, by 0.7 eV on average, and was usually too wide."}, "notes": ["HSE06's band edges were sought on its k-mesh, at points where the ground state's bands lie at or near their edges, and where its own levels pointed to a narrower gap. So a place that symmetry doesn't fix is usually taken from those bands, and is only rough.", "Excitations within a partly filled d shell can absorb light far below this gap.", "That is with the moments along c, and is only an estimate, since a magnet's band edges may be other states in the two methods.", "Coordinates of k are in the reciprocal axes of the conventional cell.", "The remaining notes are on the crystal's structure and ground state.", "r²SCAN+U can choose the wrong magnetic order, or give one to a crystal that really has none."], "caution": "The crystal's structure or ground state is in some doubt; see the notes after the results.", "values": {"band_gap_eV": 5.14, "gap_type": "indirect", "valence_top_at": "near k = (0.33, 0.33, 0.21)", "conduction_bottom_at": "Γ", "least_direct_gap_eV": 5.19, "least_direct_gap_at": "near k = (0.33, 0.33, 0.21)", "band_gap_with_spin_orbit_eV": 5.02, "sizes_of_the_largest_moments_within_atomic_spheres_μB": {"Co": 2.66}}, "structure": {"cell": {"a": 5.694, "c": 10.129}, "sites": [["Ca", "2c", "1/3", "2/3", 0.25], ["Pb", "2b", 0, 0, 0], ["Co", "2d", "2/3", "1/3", 0.25], ["F", "12i", 0.0263, 0.3684, 0.6402]], "relaxed_in": "r²SCAN+U (U = 2.3 eV on Co)", "starting_structure": "a calculated one from the Alexandria database"}, "ground_state": {"method": "r²SCAN+U", "program": "dft", "energy_above_hull_meV_per_atom": 67, "band_gap_eV": 4.03, "band_gap_with_spin_orbit_eV": 3.92, "magnetic_order": "antiferromagnetic", "kind_of_order_is_decided_in_this_method": false}, "notes_on_the_results": {"notes": ["The gap with spin–orbit coupling is HSE06's, less the 0.12 eV that the coupling takes from the gap in r²SCAN+U on this structure.", "The remaining notes are on the crystal's structure and ground state.", "The magnetic order is undecided, since the lowest states are too close to rank with confidence.", "The gap depends on the order: in r²SCAN+U and on the same k-points, another state, with a net moment of 3.0 μB per formula unit, has a gap that is 0.08 eV narrower."]}, "run_times": {"this_property": ["HSE06 single point with band energies (18 atoms, 32 k-points, bands at 2 k-points, spin-polarised): 2.0 min on 16 vCPUs (Intel Xeon)."]}}